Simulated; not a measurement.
{"formula": "Rb2GeCl4F2", "space_group": "C2/m", "property": "relaxed structure and formation energy", "method": {"name": "r²SCAN+rVV10", "program": "dft"}, "notes": ["The hull is built from a list of measured and predicted phases of these elements, in the same method. Most of those were relaxed by a learned potential and then loosely by DFT, which in a few left the potential's cell as it was.", "The formation energy is relative to bcc Rb, diamond Ge, Cl₂ molecules and F₂ molecules.", "Our list of phases has no other structure of this formula, so none was compared.", "The gap of a halide in r²SCAN+rVV10 is typically 25 to 35% too narrow, by our tests."], "structure": {"cell": {"a": 11.521, "b": 6.83, "c": 6.88, "beta": 126.59}, "sites": [["Rb", "4i", 0.2493, 0, 0.7103], ["Ge", "2a", 0, 0, 0], ["Cl", "8j", 0.0254, 0.2381, 0.7905], ["F", "4i", 0.1922, 0, 0.2336]], "relaxed_in": "r²SCAN+rVV10", "before_relaxation": {"source": "a calculated one from the Alexandria database", "space_group": "C2/m", "cell": {"a": 11.559, "b": 7.107, "c": 6.651, "beta": 121.29}, "sites": [["Rb", "4i", 0.2608, 0, 0.7186], ["Ge", "2a", 0, 0, 0], ["Cl", "8j", 0.0305, 0.2325, 0.7874], ["F", "4i", 0.183, 0, 0.2206]]}}, "values": {"formation_energy_eV_per_atom": -2.124, "energy_above_hull_meV_per_atom": 33, "cohesive_energy_eV_per_atom": 3.54, "band_gap_eV": 3.54, "gap_is_direct": true, "least_direct_gap_eV": 3.54, "density_g_per_cm3": 3.23, "volume_Å3_per_atom": 24.15, "magnetic_order": "none", "dimensions_of_bonding": 3, "is_polar": false, "nearest_neighbours_Å": {"Ge–F": 1.8, "Ge–Cl": 2.3, "Rb–F": 2.94}, "neighbours": {"Rb": "3 F (1 at 2.94 and 2 at 3.46 Å) and 8 Cl (2 at 3.33, 2 at 3.36 and 4 at 3.40 Å) [1 more F at 4.03 Å]", "Ge": "2 F at 1.80 Å (180° apart) and 4 Cl at 2.30 Å [GeF₂Cl₄ octahedron]", "Cl": "1 Ge at 2.30 Å and 4 Rb (1 at 3.33, 1 at 3.36 and 2 at 3.40 Å)", "F": "1 Ge at 1.80 Å and 3 Rb (1 at 2.94 and 2 at 3.46 Å)"}, "shortest_distances_of_other_pairs_Å": {"Rb–Ge": 3.92}, "lowest_mixture_of_other_formulas": [{"formula": "Rb2GeCl6", "space_group": "Fm-3m", "share_of_atoms": 0.667, "formation_energy_eV_per_atom": -1.708, "structure_is_by_analogy": true}, {"formula": "Rb2GeF6", "space_group": "P-3m1", "share_of_atoms": 0.333, "formation_energy_eV_per_atom": -3.055, "structure_is_from": "the Materials Project"}], "energy_above_that_mixture_meV_per_atom": 33}, "notes_on_the_results": {"notes": ["DFT reaches this structure both by itself and after a learned potential has taken the relaxation's first steps. No distortion of lower symmetry was looked for, except any that an order of spins or orbitals brings, so the crystal may be unstable against one.", "No moments survive from a start with parallel spins.", "The band gap is direct, at Γ."], "on_the_method": {"known_error": "On compounds with a large volume per atom in our tests, it missed measured formation enthalpies by 0.06 eV per atom and volumes by 1.7% on average. Its competing phases and elements may have used any of our builds. Put on one zero, their energies agreed within 0.13 meV per atom in nine of ten, but about one magnetic run in fifty ended in another state."}}, "run_times": {"relaxation_and_ground_state": ["The learned potential PET-MAD, first guess at the structure, which DFT may not use (9 atoms): 14 s on 4 vCPUs (Intel Xeon).", "r²SCAN+rVV10 single point, 3 runs (9 atoms): from 11 s (192 k-points) to 13 s (48 k-points, spin-polarised) on 4 vCPUs (Intel Xeon), summing to 36 s.", "r²SCAN+rVV10 relaxation (9 atoms, 48 k-points, 6 steps): 7 s on 16 vCPUs (Intel Xeon).", "r²SCAN+rVV10 relaxation, 2 runs (9 atoms, 3×3×3 k-mesh): 7 s (2 steps) and 9 s (5 steps) on 4 vCPUs (Intel Xeon).", "r²SCAN+rVV10 single point with band energies (9 atoms, 48 k-points, bands at 68 k-points): 9 s on 16 vCPUs (Intel Xeon).", "r²SCAN+rVV10 single point with band energies (9 atoms, 48 k-points, bands at 5 k-points): 7 s on 4 vCPUs (Intel Xeon).", "Together these used 9.1 vCPU-minutes."]}}